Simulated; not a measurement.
{"formula": "Ba8As5Se", "space_group": "I-4", "property": "relaxed structure and formation energy", "method": {"name": "r²SCAN+rVV10", "program": "dft"}, "notes": ["A learned potential took the relaxation's first steps, and DFT finished it. No distortion of lower symmetry was looked for, except any that an order of spins or orbitals brings, so the crystal may be unstable against one.", "The hull is built from a list of measured and predicted phases of these elements, in the same method. Most of those were relaxed by a learned potential and then loosely by DFT, which in a few left the potential's cell as it was.", "The states at the Fermi level are averaged over about 0.1 eV.", "A label such as Ba1 counts that element's sites, in the structure's order.", "The formation energy is relative to bcc Ba, grey As and trigonal Se.", "Our list of phases has no other structure of this formula, so none was compared."], "structure": {"cell": {"a": 9.918, "c": 9.891}, "sites": [["Ba", "8g", 0.0712, 0.1786, 0.3052], ["Ba", "8g", 0.0695, 0.3188, 0.9425], ["As", "2a", 0, 0, 0], ["As", "8g", 0.1265, 0.2486, 0.624], ["Se", "2c", 0, 0.5, 0.25]], "relaxed_in": "r²SCAN+rVV10", "before_relaxation": {"source": "a guess, made by putting other elements into another crystal's structure, and relaxing or resizing it with learned potentials", "space_group": "I-4", "cell": {"a": 9.968, "c": 9.974}, "sites": [["Ba", "8g", 0.0676, 0.1806, 0.3082], ["Ba", "8g", 0.068, 0.3142, 0.9375], ["As", "2a", 0, 0, 0], ["As", "8g", 0.1281, 0.2486, 0.6224], ["Se", "2c", 0, 0.5, 0.25]]}}, "values": {"formation_energy_eV_per_atom": -1.508, "energy_above_hull_meV_per_atom": 0, "cohesive_energy_eV_per_atom": 4.07, "band_gap_eV": 0.0, "states_at_fermi_level_per_eV_per_atom": 0.81, "unenhanced_sommerfeld_coefficient_mJ_per_K2_per_mol_of_atoms": 1.91, "density_g_per_cm3": 5.3, "volume_Å3_per_atom": 34.75, "magnetic_order": "none", "dimensions_of_bonding": 3, "is_polar": false, "nearest_neighbours_Å": {"Ba–As": 3.28, "Ba–Se": 3.31}, "neighbours": {"Ba1": "5 As (1 at 3.28, 1 at 3.29 and 3 at 3.57 Å) and 1 Se at 3.31 Å [BaAs₅Se octahedron, angles 81 to 107°]", "Ba2": "5 As at 3.28 to 3.61 Å and 1 Se at 3.60 Å [BaAs₅Se octahedron, uneven bonds, angles 80 to 108°]", "As1": "8 Ba (4 at 3.29 and 4 at 3.57 Å)", "As2": "8 Ba at 3.28 to 3.61 Å", "Se": "8 Ba (4 at 3.31 and 4 at 3.60 Å)"}, "shortest_distances_of_other_pairs_Å": {"Ba–Ba": 3.81}, "lowest_mixture_of_other_formulas": [{"formula": "Ba3As2", "space_group": "I-42d", "share_of_atoms": 0.536, "formation_energy_eV_per_atom": -1.353, "structure_is_by_analogy": true}, {"formula": "Ba5As4", "space_group": "Cmce", "share_of_atoms": 0.321, "formation_energy_eV_per_atom": -1.375, "structure_is_by_analogy": true}, {"formula": "BaSe", "space_group": "Fm-3m", "share_of_atoms": 0.143, "formation_energy_eV_per_atom": -2.395, "structure_is_from": "the Materials Project"}], "energy_above_that_mixture_meV_per_atom": 0}, "notes_on_the_results": {"notes": ["Through its 5 As and 1 Se, each Ba shares faces with 5 Ba, edges with 6 Ba, and corners with 15 Ba (Ba–As/Se–Ba 131 to 161°).", "The relaxed crystal is itself among the listed phases, one built by analogy with a form of Ca₈As₅Se.", "No moments survive from a start with parallel spins. The first, coarse run had moments, which died in the relaxation.", "Its Fermi level lies about 0.2 eV below a gap of about 1.4 eV, with 1 hole between them for every 14 atoms."], "on_the_method": {"known_error": "On compounds with a large volume per atom in our tests, it missed measured formation enthalpies by 0.06 eV per atom and volumes by 1.7% on average. Its competing phases and elements may have used any of our builds. Put on one zero, their energies agreed within 0.13 meV per atom in nine of ten, but about one magnetic run in fifty ended in another state."}}, "run_times": {"relaxation_and_ground_state": ["The learned potential PET-MAD, first guess at the structure, which DFT may not use (14 atoms): 10 s on 4 vCPUs (AMD EPYC).", "r²SCAN+rVV10 single point, 2 runs (14 atoms): 17 s (4×4×4 k-mesh, light settings) and 23 s (3×3×3 k-mesh, spin-polarised) on 4 vCPUs (AMD EPYC).", "r²SCAN+rVV10 single point, 2 runs (14 atoms): 12 s (4×4×4 k-mesh, spin-polarised, light settings) and 15 s (192 k-points) on 16 vCPUs (AMD EPYC).", "r²SCAN+rVV10 relaxation, 2 runs (14 atoms, 96 k-points, spin-polarised, 5 steps): 42 to 47 s each on 16 vCPUs (AMD EPYC).", "r²SCAN+rVV10 single point with band energies (14 atoms, 96 k-points, bands at 89 k-points): 28 s on 16 vCPUs (AMD EPYC).", "Together these used 42 vCPU-minutes."]}}